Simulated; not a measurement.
{"formula": "YCd4O(BO3)3", "space_group": "Cm", "property": "relaxed structure and ground state", "method": {"name": "r²SCAN+rVV10", "program": "dft", "in_general": "The crystal is relaxed with density functional theory in a plane-wave PAW code, using r²SCAN+rVV10, with spin. That is r²SCAN, a meta-GGA functional, with the nonlocal rVV10 term for dispersion forces. DFT starts from a learned potential's guess (PET-MAD or PET-OMat) where that lies near the starting structure, and from the starting structure too where the guess goes far. A few collinear magnetic orders are tried wherever a moment survives, and the relaxation keeps the starting symmetry unless such an order lowers it. All this is at 0 K, for perfectly ordered crystals, without zero-point energy, spin–orbit coupling or a Hubbard U."}, "values": {"volume_Å3_per_atom": 11.77, "density_g_per_cm3": 5.73, "formation_energy_eV_per_atom": -2.287, "cohesive_energy_eV_per_atom": 5.46, "band_gap_eV": 2.66, "least_direct_gap_eV": 2.81, "magnetic_order": "none"}, "structure": {"cell": {"a": 7.898, "b": 15.661, "c": 3.476, "beta": 99.82}, "sites": [["Y", "2a", 0.0008, 0, -0.0082], ["Cd", "4b", 0.1403, 0.3883, 0.3355], ["Cd", "4b", 0.2618, 0.1844, 0.6296], ["B", "2a", 0.3696, 0, 0.7057], ["B", "4b", 0.4524, 0.3041, 0.0859], ["O", "2a", 0.1955, 0, 0.5769], ["O", "2a", 0.8234, 0, 0.4207], ["O", "4b", 0.0893, 0.1414, 0.0632], ["O", "4b", 0.2906, 0.3241, 0.8923], ["O", "4b", 0.4559, 0.0766, 0.7695], ["O", "4b", 0.478, 0.2329, 0.3168]], "relaxed_in": "r²SCAN+rVV10", "starting_structure": "a measured one from the Crystallography Open Database", "before_relaxation": {"space_group": "Cm", "cell": {"a": 7.963, "b": 15.793, "c": 3.471, "beta": 100.09}, "sites": [["Y", "2a", 0, 0, 0], ["Cd", "4b", 0.1462, 0.388, 0.3361], ["Cd", "4b", 0.2625, 0.1785, 0.6401], ["B", "2a", 0.374, 0, 0.7052], ["B", "4b", 0.449, 0.302, 0.0752], ["O", "2a", 0.2026, 0, 0.5902], ["O", "2a", 0.8226, 0, 0.4242], ["O", "4b", 0.0844, 0.1422, 0.0782], ["O", "4b", 0.2881, 0.3209, 0.8862], ["O", "4b", 0.4615, 0.0763, 0.7642], ["O", "4b", 0.4723, 0.2302, 0.3012]]}}, "measured": ["Measured at an unlisted temperature: a = 7.963 Å, b = 15.793 Å, c = 3.471 Å and β = 100.09° (Zou et al., Journal of Materials Chemistry, 2012; COD 7208620). The relaxed volume is 1.4% smaller. In the measured cell, the relaxed fractional coordinates put every atom within 0.10 Å of its measured place."], "notes_on_the_results": {"notes": ["Relaxed YCd₄O(BO₃)₃: space group Cm, 18 atoms in the primitive cell, 11.77 Å³ per atom, 5.73 g/cm³", "Neighbours: Y has 6 O at 2.21 to 2.33 Å [YO₆ octahedron, angles 76 to 103°]. Cd1 has 6 O at 2.26 to 2.33 Å [CdO₆ octahedron, angles 79 to 103°]. Cd2 has 7 O (5 at 2.28 to 2.37 and 2 at 2.66 to 2.79 Å) [1 more O at 2.93 Å]. B1 and B2 have 3 O at 1.37 to 1.39 Å. O1 has 1 B at 1.37 Å and 2 Y at 2.28 and 2.33 Å. O2 has 2 Y at 2.21 and 2.23 Å and 2 Cd at 2.26 Å. O3 has 1 B at 1.39 Å, 2 Cd at 2.30 Å and 1 Y at 2.32 Å. O4 and O5 have 1 B at 1.37 to 1.38 Å and 3 Cd at 2.28 to 2.37 Å. O6 has 1 B at 1.37 Å and 4 Cd (2 at 2.29 to 2.30 and 2 at 2.66 to 2.79 Å). The shortest Cd–B distance is 2.74 Å, Cd–Cd 3.44 Å, Y–Y 3.48 Å and Y–Cd 3.71 Å.", "Formation energy: −2.287 eV per atom, from hcp Y (space group P6_3/mmc, ferromagnetic in r²SCAN+rVV10, unlike the real metal; the moments lower it by about 40 meV per atom), hcp Cd (space group P6_3/mmc), α-rhombohedral B (space group R-3m) and O₂ molecules.", "Magnetism: no moments survive from a start with parallel spins.", "Band gap (r²SCAN+rVV10): 2.66 eV, indirect, from the zone-boundary point k = (0, 1, 0) to Γ. The least direct gap is 2.81 eV, at Γ. Here k is in the reciprocal axes of the conventional cell."]}, "run_times": {"this_calculation": ["r²SCAN+rVV10 single point, 2 runs (18 atoms): 7 s (48 k-points, spin-polarised) and 9 s (192 k-points) on 16 vCPUs (AMD EPYC).", "r²SCAN+rVV10 relaxation (18 atoms, 48 k-points, 6 steps): 7 s on 16 vCPUs (AMD EPYC).", "r²SCAN+rVV10 single point with band energies (18 atoms, 48 k-points, bands at 96 k-points): 12 s on 16 vCPUs (AMD EPYC).", "r²SCAN+rVV10 single point with band energies (18 atoms, 48 k-points, bands at 10 k-points): 15 s on 4 vCPUs (Intel Xeon).", "Together these used 10 vCPU-minutes."]}}